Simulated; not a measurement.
{"formula": "Na3NpGe2Te6", "space_group": "C2/m", "property": "orbital make-up of the electronic states", "method": {"name": "r²SCAN+rVV10, with Löwdin's projections of the states", "program": "our DFT code", "known_error": "In our tests on 61 crystals, our DFT code and VASP agreed within 0.05 eV on a centre and 1 point on a share nine times in ten, but another choice of orbitals often changes a share by 10 to 60% of itself, and typically moves a centre by 0.1 eV, or by 0.3 for an early metal's d and 0.7 for a metal's p."}, "notes": ["Our DFT code projects the states on free atoms' orbitals, made orthogonal by Löwdin's method, and our own script averages over energy, so counts and shares are approximate.", "A shell's centre is the mean energy of the middle 80% of its filled states, over all its element's atoms, and its marks are the means around their 10% and 90% points. Its count includes its share of the bonds, so a formally empty shell has one too.", "Energies are from the Fermi level, and states are counted down to −12 eV, or −17 for Np 6d, Ge 4s, Ge 4p, Te 5s and Te 5p. A shell may have gaps between its marks, so its centre is a mean and needn't be a level. Weight in a distant band can pull a mark far out, and the centre too.", "In reality the 5f states of Np are much changed by spin–orbit coupling and by correlation, which are left out, so their figures are only a rough guide.", "Densities of states are of both spins, and are converged to about 5%, except beside narrow peaks and in dips. Those at the Fermi level are averaged over about 0.1 eV, so beside a steep edge they take in its tail.", "The rest of the states lies in shells that aren't named, such as most elements' outer s, or in no orbital, as between the atoms. Most metals' empty p shells aren't projected on, so their neighbours' counts and shares take in part of that weight.", "The d shell of Np is wide enough to take in part of the neighbours' states, so its weight in the filled states and at the Fermi level can be too high.", "These states are calculated without spin–orbit coupling, which would split Te 5p.", "The remaining notes are on the crystal's structure and ground state.", "A partly filled 5f shell has several states in r²SCAN, and a calculation can end in one that is up to 0.1 eV per atom above the lowest, with another gap and another ranking of the magnetic orders. In our tests, r²SCAN's volumes for metals with moments on uranium, plutonium or americium ran from 6% too small to 15% too large.", "The ground state's moments on neptunium are the spins alone, without the orbital moments that spin–orbit coupling brings. The real moments on neptunium, and their order, may be quite different, and in many such metals they vanish.", "r²SCAN+rVV10 can give a metal moments that are too large, or that the real one lacks, and can choose the wrong order."], "caution": "The crystal's structure or ground state is in some doubt; see the notes after the results.", "values": {"filled_shells": {"Np 6d": {"electrons_per_atom": 2.4, "centre_eV": null, "lower_mark_eV": null, "upper_mark_eV": -0.6}, "Np 5f": {"electrons_per_atom": 4.0, "centre_eV": -1.06, "lower_mark_eV": -1.7, "upper_mark_eV": -0.6}, "Ge 4s": {"electrons_per_atom": 1.8, "centre_eV": -6.94, "lower_mark_eV": -11.0, "upper_mark_eV": -0.6}, "Ge 4p": {"electrons_per_atom": 2.1, "centre_eV": null, "lower_mark_eV": null, "upper_mark_eV": -1.6}, "Te 5s": {"electrons_per_atom": 1.7, "centre_eV": -10.49, "lower_mark_eV": -11.4, "upper_mark_eV": -8.1}, "Te 5p": {"electrons_per_atom": 4.5, "centre_eV": -1.87, "lower_mark_eV": -3.9, "upper_mark_eV": -0.6}}, "states_at_the_fermi_level_per_eV_per_atom": 0.37, "mean_states_per_eV_per_atom_in_ranges_from_the_fermi_level": {"−1.5 to 0 eV": 0.98, "−0.3 to 0 eV": 0.4, "0 to 0.3 eV": 0.27, "0 to 1.5 eV": 0.28}, "shares_at_the_fermi_level_percent": {"Te 5p": 64, "Ge 4s": 18, "Np 5f": 10, "Np 6d": 4, "Ge 4p": 1, "the rest": 2}, "states_at_the_fermi_level_per_eV_per_atom_of_its_element": {"Np 6d": 0.19, "Np 5f": 0.43, "Ge 4s": 0.39, "Ge 4p": 0.03, "Te 5s": 0.003, "Te 5p": 0.47}}, "structure": {"cell": {"a": 7.485, "b": 12.942, "c": 7.758, "beta": 108.73}, "sites": [["Na", "2a", 0, 0, 0], ["Na", "4g", 0, 0.3335, 0], ["Np", "2d", 0, 0.5, 0.5], ["Ge", "4h", 0, 0.1667, 0.5], ["Te", "4i", 0.2354, 0, 0.7248], ["Te", "8j", 0.2447, 0.3301, 0.7246]], "relaxed_in": "r²SCAN+rVV10", "starting_structure": "a calculated one from the Alexandria database"}, "ground_state": {"method": "r²SCAN+rVV10", "program": "our DFT code", "energy_above_hull_meV_per_atom": 89, "magnetic_order": "ferromagnetic", "kind_of_order_is_decided_in_this_method": false}, "notes_on_the_results": {"notes": ["Part of Np 6d lies far down, among the s bands, which pull its lower mark down to −10.6 eV, and can pull its centre too, which comes out at −3.12 eV, so neither is given as a value.", "Part of Ge 4p lies far down, among the s bands, which pull its lower mark down to −10.3 eV, and can pull its centre too, which comes out at −3.66 eV, so neither is given as a value.", "Within 1.5 eV of the Fermi level the density of states, per eV and atom and averaged over about 0.1 eV, is highest (1.52) at −0.75 eV. It stays above half of that from −1.53 to −0.53 eV, which reaches beyond those 1.5 eV. Unaveraged, it is under 0.002, as in a gap or a very light band, from about +0.38 to +0.73 eV.", "The remaining notes are on the crystal's structure and ground state.", "The magnetic order is undecided, since the orders that were compared may have ended in different structures or states.", "The ground state's Fermi level lies about 0.3 eV below a gap of about 0.4 eV, with 1 hole between them for every 12 atoms. DFT can miss strong correlation in the 5f bands of neptunium, so the real states at the Fermi level may be quite different."]}, "run_times": {"this_property": ["Our DFT code, r²SCAN+rVV10 single point with density of states, 2 runs (12 atoms, 1,089-point k-mesh for the density of states, spin-polarised): 6.5 min (180 k-points) and 10 min (648 k-points) on 16 vCPUs (Intel Xeon)."]}}